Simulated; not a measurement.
{"formula": "CaYPt2In4", "space_group": "Amm2", "property": "relaxed structure and formation energy", "method": {"name": "r²SCAN", "program": "dft", "known_error": "On alloys and other crystals with few anions or none in our tests, it missed measured formation enthalpies by 0.05 eV per atom and volumes by 1.5% on average. Its competing phases and elements may have used any of our builds. Put on one zero, their energies agreed within 0.13 meV per atom in nine of ten, but about one magnetic run in fifty ended in another state."}, "notes": ["A learned potential took the relaxation's first steps, and DFT finished it. No distortion of lower symmetry was looked for, except any that an order of spins or orbitals brings, so the crystal may be unstable against one.", "The values with spin–orbit coupling rest on a further run, with no atom moved. All the others leave it out.", "The hull is built from a list of measured and predicted phases of these elements, in the same method. Most of those were relaxed by a learned potential and then loosely by DFT, which in a few left the potential's cell as it was.", "In our tests the cohesive energies of 22 transition metals missed by 0.4 eV per atom on average, and a compound carries its elements' errors in proportion.", "The states at the Fermi level are averaged over about 0.1 eV.", "A label such as Pt1 counts that element's sites, in the structure's order.", "Our list of phases has no other structure of this formula, so none was compared."], "structure": {"cell": {"a": 7.688, "b": 4.421, "c": 10.507}, "sites": [["Ca", "2a", 0, 0, 0], ["Y", "2b", 0.5, 0, 0.1411], ["Pt", "2a", 0, 0, 0.2845], ["Pt", "2b", 0.5, 0, 0.8559], ["In", "4c", 0.1995, 0, 0.7117], ["In", "4c", 0.3003, 0, 0.4299]], "relaxed_in": "r²SCAN", "before_relaxation": {"source": "a calculated one from the Open Quantum Materials Database", "space_group": "Amm2", "cell": {"a": 7.78, "b": 4.394, "c": 10.539}, "sites": [["Ca", "2a", 0, 0, 0], ["Y", "2b", 0.5, 0, 0.1363], ["Pt", "2a", 0, 0, 0.2863], ["Pt", "2b", 0.5, 0, 0.8493], ["In", "4c", 0.2005, 0, 0.7091], ["In", "4c", 0.2995, 0, 0.4279]]}}, "values": {"formation_energy_eV_per_atom": -0.848, "energy_above_hull_meV_per_atom": 8, "cohesive_energy_eV_per_atom": 4.24, "band_gap_eV": 0.0, "states_at_fermi_level_per_eV_per_atom": 0.43, "unenhanced_sommerfeld_coefficient_mJ_per_K2_per_mol_of_atoms": 1.01, "density_g_per_cm3": 9.1, "volume_Å3_per_atom": 22.32, "magnetic_order": "none", "formation_energy_with_spin_orbit_eV_per_atom": -0.841, "band_gap_with_spin_orbit_eV": 0.0, "states_at_fermi_level_with_spin_orbit_per_eV_per_atom": 0.42, "dimensions_of_bonding": 3, "is_polar": true, "nearest_neighbours_Å": {"Pt–In": 2.76, "Ca–Pt": 2.99, "Y–Pt": 3.0}, "neighbours": {"Ca": "3 Pt (1 at 2.99 and 2 at 3.16 Å) and 10 In (4 at 3.28, 2 at 3.40 and 4 at 3.49 Å)", "Y": "3 Pt (1 at 3.00 and 2 at 3.16 Å) and 10 In (4 at 3.28, 2 at 3.40 and 4 at 3.49 Å)", "Pt1": "6 In (2 at 2.77 and 4 at 2.80 Å) and 3 Ca (1 at 2.99 and 2 at 3.16 Å)", "Pt2": "6 In (2 at 2.76 and 4 at 2.80 Å) and 3 Y (1 at 3.00 and 2 at 3.16 Å)", "In1": "3 Pt (1 at 2.76 and 2 at 2.80 Å), 4 In (1 at 3.06, 1 at 3.07 and 2 at 3.28 Å), 2 Y at 3.28 Å and 3 Ca (1 at 3.40 and 2 at 3.49 Å)", "In2": "3 Pt (1 at 2.77 and 2 at 2.80 Å), 4 In (1 at 3.06, 1 at 3.07 and 2 at 3.28 Å), 2 Ca at 3.28 Å and 3 Y (1 at 3.40 and 2 at 3.49 Å)"}, "lowest_mixture_of_other_formulas": [{"formula": "CaPtIn2", "space_group": "Cmcm", "share_of_atoms": 0.5, "formation_energy_eV_per_atom": -0.824, "structure_is_from": "the Materials Project"}, {"formula": "YPtIn2", "space_group": "Cmcm", "share_of_atoms": 0.5, "formation_energy_eV_per_atom": -0.888, "structure_is_by_analogy": true}], "energy_above_that_mixture_meV_per_atom": 8}, "notes_on_the_results": {"notes": ["The formation energy is relative to fcc Ca, hcp Y (ferromagnetic in r²SCAN, unlike the real metal; the moments lower that metal by about 40 meV per Y atom), fcc Pt and tetragonal In.", "No lower state came from starting with parallel spins."]}, "run_times": {"relaxation_and_ground_state": ["The learned potential PET-MAD, first guess at the structure, which DFT may not use (8 atoms): 8 s on 4 vCPUs (AMD EPYC).", "r²SCAN single point, 5 runs (8 atoms): from 14 s (240 k-points, light settings) to 39 s (540 k-points) on 4 vCPUs (AMD EPYC), summing to 2.1 min.", "r²SCAN relaxation, 2 runs (8 atoms, 4 steps): 12 s (240 k-points) and 15 s (540 k-points) on 16 vCPUs (AMD EPYC).", "r²SCAN single point with band energies (8 atoms, 240 k-points, bands at 244 k-points): 20 s on 16 vCPUs (AMD EPYC).", "r²SCAN single point with density of states (8 atoms, 108 k-points, 864-point k-mesh for the density of states): 34 s on 4 vCPUs (AMD EPYC).", "r²SCAN+SOC single point with density of states (8 atoms, 108 k-points, 864-point k-mesh for the density of states): 39 s on 16 vCPUs (AMD EPYC).", "Together these used 34 vCPU-minutes."]}}